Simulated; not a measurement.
{"formula": "NaI", "space_group": "Fm-3m", "property": "relaxed structure and ground state", "method": {"name": "r²SCAN", "program": "ABINIT 10.8.3", "in_general": "The crystal is relaxed with density functional theory in ABINIT, a plane-wave PAW code, using r²SCAN, a meta-GGA functional, with spin. DFT starts from a learned potential's guess (PET-MAD or PET-OMat) where that lies near the starting structure, and from the starting structure too where the guess goes far. A few collinear magnetic orders are tried wherever a moment survives, and the relaxation keeps the starting symmetry unless such an order lowers it. All this is at 0 K, for perfectly ordered crystals, without zero-point energy, spin–orbit coupling, a Hubbard U or long-range dispersion forces. ABINIT's PAW files are the JTH set, which was made with PBE.", "caveats": ["Spin–orbit coupling, which is left out, may narrow this gap. In our tests on 207 iodides, pooled over methods from PBE and r²SCAN to hybrids and G₀W₀, it took 0.2 eV off the gap in the median, and up to 0.5."]}, "structure": {"cell": {"a": 6.476}, "sites": [["Na", "4a", 0, 0, 0], ["I", "4b", 0.5, 0.5, 0.5]], "relaxed_in": "r²SCAN", "starting_structure": "a measured one from the Crystallography Open Database", "before_relaxation": {"space_group": "Fm-3m", "cell": {"a": 6.473}, "sites": [["Na", "4a", 0, 0, 0], ["I", "4b", 0.5, 0.5, 0.5]]}}, "values": {"volume_Å3_per_atom": 33.94, "density_g_per_cm3": 3.67, "formation_energy_eV_per_atom": -1.485, "band_gap_eV": 4.42, "least_direct_gap_eV": 4.42, "magnetic_order": "none"}, "measured": ["Measured at an unlisted temperature: a = 6.473 Å (Wyckoff, Crystal Structures, volume 1, 1963; COD 9008681). The relaxed volume is 0.1% larger."], "notes_on_the_results": {"notes": ["Relaxed NaI: space group Fm-3m, 2 atoms in the primitive cell, 33.94 Å³ per atom, 3.67 g/cm³", "Neighbours: Na has 6 I at 3.24 Å [NaI₆ octahedron]. I has 6 Na at 3.24 Å.", "Formation energy: −1.485 eV per atom, from bcc Na (space group Im-3m) and solid I₂ (space group Cmce).", "Magnetism: no moments survive from a start with parallel spins.", "Band gap (r²SCAN): 4.42 eV, direct, at Γ. Spin–orbit coupling, which is left out, may narrow this gap. In our tests on 207 iodides, pooled over methods from PBE and r²SCAN to hybrids and G₀W₀, it took 0.2 eV off the gap in the median, and up to 0.5."]}, "run_times": {"this_calculation": ["ABINIT, r²SCAN single point, 2 runs (2 atoms): 28 s (7×7×7 k-mesh) and 32 s (4×4×4 k-mesh, spin-polarised, light settings) on 16 vCPUs (AMD EPYC).", "The learned potential PET-OMat, finite-difference Hessian to precondition DFT's relaxation (2 atoms): 7 s on 4 vCPUs (AMD EPYC).", "ABINIT, r²SCAN relaxation (2 atoms, 4×4×4 k-mesh, 3 steps): 52 s on 16 vCPUs (AMD EPYC).", "ABINIT, r²SCAN single point with band energies (2 atoms, 5×5×5 k-mesh, bands at 49 k-points): 37 s on 16 vCPUs (AMD EPYC).", "Together these used 40 vCPU-minutes."]}}